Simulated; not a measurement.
{"formula": "Sr4N2S", "space_group": "Cmcm", "property": "band gap under pressure", "method": {"name": "r²SCAN, from cells of slightly less and more volume with the shape and atoms relaxed, at 0 K", "program": "dft", "known_error": "In our tests of r²SCAN on nine mostly stiff crystals without moments, the gap's dE/d ln V was on average 1.0 eV from the measured one and its dE/dP 7 meV per GPa, though a soft crystal's error per GPa can be many times that."}, "structure": {"cell": {"a": 3.93, "b": 12.969, "c": 12.75}, "sites": [["Sr", "4a", 0, 0, 0], ["Sr", "4c", 0, 0.4435, 0.25], ["Sr", "8f", 0, 0.2666, 0.6059], ["N", "8f", 0, 0.3625, 0.0683], ["S", "4c", 0, 0.1082, 0.25]], "relaxed_in": "r²SCAN", "starting_structure": "a calculated one from the Alexandria database"}, "values": {"gap_slope_with_pressure_meV_per_GPa": 25.0, "gap_slope_with_log_volume_eV": -1.41, "least_direct_gap_slope_with_log_volume_eV": -1.96, "hydrostatic_bulk_modulus_GPa": 56.4}, "ground_state": {"method": "r²SCAN", "program": "dft", "energy_above_hull_meV_per_atom": 28, "band_gap_eV": 0.86, "magnetic_order": "none"}, "notes_on_the_results": {"notes": ["With 2% less and more volume (steps of 0.02 in ln V), and the shape and atoms relaxed, the pressure changes by +1.18 and −1.08 GPa, which is a bulk modulus of 56.4 GPa. Each 1% of volume changes a by 0.32%, b by 0.31% and c by 0.37%.", "The r²SCAN gap changes by +28 meV when squeezed and by −28 meV when stretched, so dE/d ln V is −1.41 eV and dE/dP is 25.0 meV per GPa.", "The least direct gap changes by +39 meV when squeezed and by −39 meV when stretched, so its dE/d ln V is −1.96 eV and its dE/dP is 34.7 meV per GPa.", "The remaining notes are on the crystal's structure and ground state.", "At its size, the gap in r²SCAN is typically 20 to 40% too narrow, by our tests, and can be under half the real one."]}, "run_times": {"this_property": ["r²SCAN relaxation in a fixed cell, 6 runs (14 atoms, 180 k-points): from 8 s (2 steps) to 18 s (4 steps) on 16 vCPUs (AMD EPYC), summing to 85 s.", "r²SCAN single point with band energies, 3 runs (14 atoms, 80 k-points, bands at 31 k-points): 12 to 24 s each on 4 vCPUs (AMD EPYC), summing to 49 s.", "Together these used 26 vCPU-minutes."]}}